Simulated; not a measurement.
{"material": "amorphous SiO₂/largely crystalline HfO₂ with an oxide layer of 75% Sr and 25% Ge", "family": "dipole layers between amorphous silica and largely crystalline hafnia", "design": {"dopant": "Ge", "codopant": "Sr", "share": 75}, "added_cations_1e14_per_cm2": {"Ge": 1.81, "Sr": 5.44}, "method": "Learned potentials made this structure. NEP89 quenched the two films, and PET-MAD relaxed them, and then, with every mass set to 25 u, melted the middle of the stack at 5000 K, held it at 3200 K for 4.5 ps, cooled it to 1400 K in 9 ps and then to 100 K, and relaxed it. r²SCAN at 500 eV (PAW, Γ point, dipole correction) then relaxed it for up to 12 steps, towards 0.12 eV/Å. Atoms tagged 0 stayed where the potentials put them, and those tagged 2 moved as one body. The undoped stacks' and crystalline oxides' values were calculated beforehand in the DFT code, with the same PAW files. A threshold shift is the vacuum step of a blank, which is the same stack with a layer of HfO₂, less this stack's.", "check_against_measurements": "This method missed its check: for six elements, differences between mean shifts were 0.32 V off, where 0.25 was allowed and predicting no change gives 0.44. That supports a large change's direction, and not its size. The other quantities are unchecked. No measured shift was compared for Ge. Measured with Sr alone, in other stacks: the most negative of five caps of unknown dose (Kirsch et al., Applied Physics Letters, 2008), whose shifts were 0.25 to 0.6 V in size (Sivasubramani et al., VLSI Symposium 2007).", "limits": "There is no silicon channel, gate metal or fixed charge, and the layer was put at the interface by hand. The potentials have no explicit long-range electrostatics. PET-MAD's energies favour large dipoles more than r²SCAN's do, so it probably exaggerates differences between layers. The slab's free faces can set its gap. The melt's height is fixed by an assumed volume for each oxide, which the added thickness mostly repeats.", "note": "This is one small glass. Its step scatters from glass to glass by 0.6 to 1.2 V, depending on the layer, so only the mean of many is a prediction. A state's shares are as the DFT code divides it among the atoms, and another division would give other shares.", "zero_of_the_shifts": "The blank only adds HfO₂ to HfO₂, which should shift nothing, yet its vacuum step lies 0.26 ± 0.05 V from that of the stack with no layer, for an unknown cause. So the zero of these shifts is unsure by about that much, and those from the blank were mostly more negative than the measured ones.", "threshold_shift_of_all_cells_V": {"mean": -0.923, "standard_error": 0.083, "cells": 128, "mean_from_the_stack_with_no_layer": -0.659}, "r2SCAN": {"vacuum_step_hafnia_less_silica_eV": -0.959, "slab_gap_eV": 4.015, "highest_filled_state_shares": {"O": 0.95, "Si": 0.04, "Hf": 0.0, "Sr": 0.01, "Ge": 0.0}, "lowest_empty_state_shares": {"O": 0.56, "Si": 0.05, "Hf": 0.23, "Sr": 0.08, "Ge": 0.07}, "threshold_shift_V": 0.008, "largest_force_left_eV_per_angstrom": 0.092, "dopants": {"Ge": {"effective_coordination_number": 3.98, "oxygen_bond_angstrom": 1.768, "share_of_its_oxygens_on_Si": 0.29, "share_of_its_oxygens_on_Hf": 0.57}, "Sr": {"effective_coordination_number": 4.87, "oxygen_bond_angstrom": 2.507, "share_of_its_oxygens_on_Si": 0.46, "share_of_its_oxygens_on_Hf": 0.54}}, "Si_O_Si_bridges": 45, "oxygens_on_one_Si": 7, "O_O_bonds": 0}, "structure_from_the_learned_potentials": {"cell_angstrom": [10.5, 10.5, 29.0], "elements": "O O O O Si O O Si O O O Si O O Si O O Si O O O O O O O O O O Si O Si O Si O O Si O Si O O O O Si O Si O O Si O O Si Si Si O O Si O O O O O Si Si O Si Si O Si Si Si O O O O O O O O O O Hf Hf Hf Hf Hf O Hf O O Hf Hf O O O O O O O O Hf O O O Hf Hf O Hf O O Hf Hf O Hf O O Hf O O O O O O Hf O O Hf Hf Hf O O Hf Hf Hf O Hf O O O O O O O O O Sr Ge Sr O O Sr O O O O Ge Sr O O Sr Sr O O", "tags": "010000101011000010001100101101100111011101101010101010001111111000110110212121212221211122121222221122121221111222212111122112112111222211111221111111111111111111", "positions_angstrom": [[1.927, 1.31, 7.652], [8.526, 7.34, 13.356], [3.949, 4.829, 5.88], [0.362, 1.265, 5.531], [1.901, 1.433, 6.019], [4.692, 8.739, 5.396], [6.316, 6.52, 12.391], [2.369, 4.428, 6.01], [1.058, 1.193, 12.455], [0.579, 6.617, 7.454], [0.911, 6.449, 11.686], [5.475, 5.487, 11.511], [9.398, 4.539, 7.232], [5.057, 4.369, 8.081], [8.849, 8.543, 6.076], [2.846, 0.21, 5.504], [0.558, 9.116, 12.071], [0.757, 1.27, 8.768], [10.086, 7.746, 5.355], [2.122, 8.178, 5.875], [1.6, 9.757, 14.373], [9.297, 5.036, 12.098], [7.41, 8.107, 5.443], [7.438, 3.297, 8.457], [5.539, 2.689, 10.263], [5.612, 6.641, 6.69], [4.734, 7.837, 9.419], [2.292, 8.088, 10.356], [5.364, 5.053, 6.65], [1.155, 3.862, 11.88], [4.803, 2.471, 11.83], [6.166, 9.104, 7.514], [8.04, 3.655, 6.98], [3.231, 2.277, 11.289], [0.087, 4.949, 9.604], [9.562, 9.116, 9.046], [9.86, 1.13, 7.964], [0.614, 10.274, 13.234], [5.694, 0.929, 11.966], [0.869, 2.196, 10.041], [2.357, 2.89, 5.457], [9.565, 10.492, 13.7], [9.098, 5.801, 13.577], [6.804, 4.389, 6.169], [1.646, 2.333, 11.472], [1.598, 4.3, 7.466], [4.288, 8.944, 11.793], [5.981, 8.136, 6.207], [6.814, 9.132, 12.139], [1.528, 5.65, 5.256], [5.568, 9.929, 11.384], [9.491, 1.085, 6.376], [6.079, 3.819, 9.244], [8.904, 10.156, 5.925], [3.611, 9.394, 7.702], [0.962, 7.053, 5.937], [7.866, 5.099, 14.447], [10.134, 7.829, 9.917], [8.457, 9.933, 9.825], [0.534, 10.087, 9.171], [6.32, 5.152, 10.172], [6.954, 7.794, 13.18], [3.796, 7.736, 10.718], [8.875, 8.168, 7.65], [4.966, 9.235, 8.593], [0.256, 5.11, 7.97], [4.015, 6.253, 11.32], [0.184, 5.066, 11.228], [3.306, 9.262, 6.103], [0.812, 7.95, 10.994], [5.394, 10.229, 9.79], [8.444, 2.309, 6.156], [2.582, 6.634, 23.682], [2.474, 0.268, 20.162], [2.578, 1.385, 23.685], [3.692, 1.014, 15.619], [6.079, 9.074, 23.741], [4.077, 0.417, 18.141], [4.326, 1.425, 21.731], [8.182, 0.613, 17.855], [9.58, 5.263, 22.211], [4.33, 2.678, 23.315], [0.831, 7.927, 23.312], [9.569, 4.241, 18.171], [7.828, 7.927, 23.312], [2.8, 2.759, 19.398], [0.813, 6.903, 19.613], [9.736, 0.236, 19.971], [7.829, 1.427, 21.73], [0.83, 2.677, 23.313], [0.824, 1.622, 19.565], [2.58, 9.075, 23.744], [1.267, 0.44, 17.922], [0.831, 4.148, 21.924], [0.826, 1.426, 21.729], [2.58, 3.826, 23.742], [9.578, 6.631, 23.683], [7.827, 6.677, 21.728], [4.395, 2.217, 13.478], [9.006, 0.877, 15.524], [6.078, 6.634, 23.683], [9.58, 3.823, 23.736], [3.139, 6.878, 15.02], [2.582, 0.013, 22.216], [9.438, 9.417, 18.326], [6.079, 1.385, 23.685], [6.079, 5.264, 22.212], [9.636, 7.965, 19.837], [2.685, 3.599, 16.267], [7.946, 6.712, 19.512], [4.499, 1.596, 19.643], [7.829, 9.4, 21.925], [6.08, 0.014, 22.215], [9.58, 9.071, 23.736], [6.08, 3.825, 23.739], [7.717, 1.558, 19.576], [4.327, 6.675, 21.726], [0.926, 8.381, 18.051], [7.71, 8.348, 18.352], [2.504, 5.465, 20.032], [6.128, 0.242, 20.097], [4.329, 4.148, 21.925], [4.329, 7.926, 23.313], [8.088, 5.524, 17.914], [2.549, 7.991, 20.019], [7.83, 2.678, 23.313], [2.681, 9.439, 18.631], [1.939, 1.721, 16.42], [4.33, 9.398, 21.926], [4.099, 5.436, 17.976], [2.441, 4.348, 18.167], [4.201, 6.706, 19.534], [9.581, 0.013, 22.213], [0.833, 9.4, 21.926], [2.58, 5.263, 22.212], [7.829, 4.15, 21.924], [6.069, 6.064, 20.018], [9.629, 5.429, 20.029], [0.792, 2.934, 17.918], [4.302, 8.208, 18.156], [8.204, 2.238, 14.048], [9.58, 1.381, 23.685], [0.829, 6.674, 21.728], [9.507, 9.561, 16.299], [6.085, 9.773, 17.359], [5.174, 1.798, 14.99], [2.272, 4.927, 14.058], [6.118, 2.656, 19.184], [0.317, 1.652, 15.412], [0.689, 7.777, 15.61], [9.39, 2.775, 19.555], [6.442, 0.649, 15.348], [8.678, 3.109, 16.546], [6.156, 8.015, 14.55], [7.686, 3.492, 15.132], [5.271, 6.0, 15.919], [5.084, 4.114, 12.261], [5.919, 3.416, 15.479], [8.362, 0.817, 11.723], [3.885, 9.058, 14.352], [10.47, 5.792, 14.394], [0.751, 5.55, 17.971]]}, "structure_after_r2SCAN": {"cell_angstrom": [10.5, 10.5, 29.0], "elements": "O O O O Si O O Si O O O Si O O Si O O Si O O O O O O O O O O Si O Si O Si O O Si O Si O O O O Si O Si O O Si O O Si Si Si O O Si O O O O O Si Si O Si Si O Si Si Si O O O O O O O O O O Hf Hf Hf Hf Hf O Hf O O Hf Hf O O O O O O O O Hf O O O Hf Hf O Hf O O Hf Hf O Hf O O Hf O O O O O O Hf O O Hf Hf Hf O O Hf Hf Hf O Hf O O O O O O O O O Sr Ge Sr O O Sr O O O O Ge Sr O O Sr Sr O O", "tags": "010000101011000010001100101101100111011101101010101010001111111000110110212121212221211122121222221122121221111222212111122112112111222211111221111111111111111111", "positions_angstrom": [[1.927, 1.31, 7.652], [8.481, 7.436, 13.244], [3.949, 4.829, 5.88], [0.362, 1.265, 5.531], [1.901, 1.433, 6.019], [4.692, 8.739, 5.396], [6.218, 6.65, 12.358], [2.369, 4.428, 6.01], [1.182, 1.245, 12.255], [0.579, 6.617, 7.454], [0.887, 6.482, 11.681], [5.475, 5.554, 11.462], [9.398, 4.539, 7.232], [5.057, 4.369, 8.081], [8.849, 8.543, 6.076], [2.846, 0.21, 5.504], [0.849, 9.059, 12.236], [0.757, 1.27, 8.768], [10.086, 7.746, 5.355], [2.122, 8.178, 5.875], [1.536, 10.224, 14.405], [9.164, 5.145, 11.945], [7.41, 8.107, 5.443], [7.438, 3.297, 8.457], [5.619, 2.723, 10.264], [5.612, 6.641, 6.69], [4.764, 7.836, 9.399], [2.262, 8.047, 10.245], [5.364, 5.053, 6.65], [1.032, 3.919, 11.83], [4.751, 2.574, 11.754], [6.166, 9.104, 7.514], [8.04, 3.655, 6.98], [3.215, 2.543, 11.085], [0.057, 5.011, 9.579], [9.517, 9.16, 9.06], [9.86, 1.13, 7.964], [0.588, 10.46, 13.103], [5.533, 0.969, 11.932], [0.833, 2.325, 9.93], [2.357, 2.89, 5.457], [9.499, 10.605, 13.296], [8.969, 5.859, 13.445], [6.804, 4.389, 6.169], [1.64, 2.473, 11.331], [1.598, 4.3, 7.466], [4.231, 8.964, 11.691], [5.981, 8.136, 6.207], [6.774, 9.226, 12.016], [1.528, 5.65, 5.256], [5.492, 9.986, 11.321], [9.491, 1.085, 6.376], [6.102, 3.865, 9.235], [8.904, 10.156, 5.925], [3.611, 9.394, 7.702], [0.962, 7.053, 5.937], [7.698, 5.198, 14.265], [10.074, 7.942, 10.029], [8.386, 10.019, 9.725], [0.524, 10.133, 9.25], [6.339, 5.218, 10.133], [6.924, 7.936, 13.076], [3.765, 7.726, 10.648], [8.875, 8.168, 7.65], [4.966, 9.235, 8.593], [0.256, 5.11, 7.97], [3.981, 6.24, 11.236], [0.102, 5.145, 11.189], [3.306, 9.262, 6.103], [0.837, 7.992, 11.013], [5.341, 10.294, 9.735], [8.444, 2.309, 6.156], [2.68, 6.559, 23.174], [2.543, 0.153, 19.652], [2.676, 1.31, 23.177], [3.757, 0.91, 15.375], [6.178, 8.999, 23.233], [4.254, 0.186, 17.744], [4.425, 1.349, 21.223], [8.238, 0.569, 17.377], [9.678, 5.188, 21.703], [4.428, 2.603, 22.807], [0.929, 7.851, 22.805], [9.648, 4.179, 17.722], [7.927, 7.852, 22.805], [2.876, 2.621, 18.89], [0.902, 6.806, 19.099], [9.822, 0.161, 19.47], [7.927, 1.352, 21.222], [0.928, 2.601, 22.806], [0.914, 1.525, 19.071], [2.678, 9.0, 23.237], [1.347, 0.336, 17.416], [0.929, 4.073, 21.417], [0.924, 1.351, 21.221], [2.678, 3.751, 23.235], [9.676, 6.556, 23.175], [7.925, 6.602, 21.22], [4.22, 2.325, 13.336], [8.818, 0.941, 15.213], [6.176, 6.558, 23.175], [9.678, 3.747, 23.228], [3.017, 7.002, 14.651], [2.68, -0.062, 21.708], [9.517, 9.359, 17.858], [6.178, 1.31, 23.177], [6.178, 5.188, 21.704], [9.74, 7.89, 19.346], [2.653, 3.436, 15.765], [8.035, 6.659, 19.023], [4.59, 1.474, 19.148], [7.927, 9.325, 21.417], [6.178, -0.062, 21.707], [9.678, 8.996, 23.228], [6.178, 3.75, 23.232], [7.774, 1.528, 19.089], [4.426, 6.6, 21.218], [0.98, 8.297, 17.545], [7.788, 8.306, 17.907], [2.583, 5.354, 19.527], [6.248, 0.18, 19.618], [4.428, 4.073, 21.418], [4.427, 7.85, 22.805], [8.221, 5.521, 17.418], [2.654, 7.881, 19.493], [7.928, 2.603, 22.806], [2.776, 9.321, 18.125], [1.786, 1.56, 15.828], [4.428, 9.323, 21.418], [4.157, 5.268, 17.476], [2.499, 4.19, 17.662], [4.281, 6.561, 19.01], [9.679, -0.062, 21.705], [0.932, 9.324, 21.418], [2.678, 5.188, 21.705], [7.927, 4.074, 21.416], [6.159, 5.967, 19.5], [9.724, 5.359, 19.536], [0.815, 2.819, 17.448], [4.378, 8.015, 17.582], [8.098, 2.405, 13.664], [9.678, 1.306, 23.178], [0.927, 6.599, 21.22], [9.478, 9.579, 15.828], [6.182, 9.605, 16.803], [5.113, 1.859, 14.783], [2.19, 4.948, 13.866], [6.166, 2.592, 18.694], [0.075, 1.832, 14.998], [0.607, 7.849, 15.137], [9.45, 2.715, 19.105], [6.521, 0.817, 15.04], [8.546, 3.056, 16.232], [6.136, 8.23, 14.443], [7.563, 3.545, 14.852], [5.224, 6.083, 15.514], [5.152, 4.18, 12.227], [5.817, 3.474, 15.252], [8.184, 1.107, 11.474], [3.766, 9.166, 14.131], [10.335, 5.752, 14.25], [0.846, 5.438, 17.479]]}, "run_times": ["melt and quench of 2 cells with the learned potential PET-MAD, 64 runs (162 atoms): 2,434 to 6,188 s each on 4 vCPUs (AMD EPYC, Intel Xeon).", "r²SCAN relaxation, 128 runs (162 atoms): 106 to 1,242 s each on 16 vCPUs (AMD EPYC, Intel Xeon).", "HSE06 single point, 4 runs (162 atoms): 413 to 866 s each on 16 vCPUs (AMD EPYC, Intel Xeon)."]}